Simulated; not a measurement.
{"formula": "ZrPd6Zn", "space_group": "P4/mmm", "property": "relaxed structure and formation energy", "method": {"name": "r²SCAN", "program": "dft", "known_error": "On alloys and other crystals with few anions or none in our tests, it missed measured formation enthalpies by 0.05 eV per atom and volumes by 1.5% on average. Its competing phases and elements may have used one too. Put on one zero, their energies agreed within 0.13 meV per atom in nine of ten, but about one magnetic run in fifty ended in another state."}, "notes": ["A learned potential took the relaxation's first steps, and DFT finished it. No distortion of lower symmetry was looked for, except any that an order of spins or orbitals brings, so the crystal may be unstable against one.", "The hull is built from a list of measured and predicted phases of these elements, in the same method. Most of those were relaxed by a learned potential and then loosely by DFT, which in a few left the potential's cell as it was.", "In our tests the cohesive energies of 22 transition metals missed by 0.4 eV per atom on average, and a compound carries its elements' errors in proportion.", "The states at the Fermi level are averaged over about 0.1 eV.", "A label such as Pd1 counts that element's sites, in the structure's order.", "The formation energy is relative to ω-Zr (lower in r²SCAN than its usual form), fcc Pd (ferromagnetic in r²SCAN, unlike the real metal; the moments lower that metal by about 10 meV per Pd atom) and hcp Zn.", "Our list of phases has no other structure of this formula, so none was compared."], "structure": {"cell": {"a": 5.623, "c": 3.876}, "sites": [["Zr", "1a", 0, 0, 0], ["Pd", "2f", 0, 0.5, 0], ["Pd", "4k", 0.254, 0.254, 0.5], ["Zn", "1c", 0.5, 0.5, 0]], "relaxed_in": "r²SCAN", "before_relaxation": {"source": "a calculated one from the Alexandria database", "space_group": "P4/mmm", "cell": {"a": 5.642, "c": 3.957}, "sites": [["Zr", "1a", 0, 0, 0], ["Pd", "2f", 0, 0.5, 0], ["Pd", "4k", 0.2531, 0.2531, 0.5], ["Zn", "1c", 0.5, 0.5, 0]]}}, "values": {"formation_energy_eV_per_atom": -0.616, "energy_above_hull_meV_per_atom": 10, "cohesive_energy_eV_per_atom": 4.59, "band_gap_eV": 0.0, "states_at_fermi_level_per_eV_per_atom": 0.52, "unenhanced_sommerfeld_coefficient_mJ_per_K2_per_mol_of_atoms": 1.23, "density_g_per_cm3": 10.77, "volume_Å3_per_atom": 15.32, "magnetic_order": "none", "dimensions_of_bonding": 3, "is_polar": false, "nearest_neighbours_Å": {"Pd–Zn": 2.75, "Pd–Pd": 2.77, "Zr–Pd": 2.8}, "neighbours": {"Zr": "12 Pd (8 at 2.80 and 4 at 2.81 Å) [cuboctahedron]", "Pd1": "8 Pd at 2.78 Å, 2 Zr at 2.81 Å and 2 Zn at 2.81 Å [cuboctahedron]", "Pd2": "2 Zn at 2.75 Å, 8 Pd (2 at 2.77, 4 at 2.78 and 2 at 2.86 Å) and 2 Zr at 2.80 Å [cuboctahedron]", "Zn": "12 Pd (8 at 2.75 and 4 at 2.81 Å) [cuboctahedron]"}, "shortest_distances_of_other_pairs_Å": {"Zr–Zr": 3.88, "Zn–Zn": 3.88, "Zr–Zn": 3.98}, "lowest_mixture_of_other_formulas": [{"formula": "Zr3Pd12Zn", "space_group": "P4/mmm", "share_of_atoms": 0.4, "formation_energy_eV_per_atom": -0.741, "structure_is_from": "Alexandria"}, {"formula": "Pd2Zn", "space_group": "Pnma", "share_of_atoms": 0.3, "formation_energy_eV_per_atom": -0.48, "structure_is_from": "the Materials Project"}, {"formula": "ZrPd5", "space_group": "Cmmm", "share_of_atoms": 0.3, "formation_energy_eV_per_atom": -0.617, "structure_is_by_analogy": true}], "energy_above_that_mixture_meV_per_atom": 10}, "notes_on_the_results": {"notes": ["The relaxed crystal is itself among the listed phases, one from Alexandria.", "No lower state came from starting with parallel spins."]}, "run_times": {"relaxation_and_ground_state": ["The learned potential PET-MAD, first guess at the structure, which DFT may not use (8 atoms): 12 s on 4 vCPUs (AMD EPYC).", "r²SCAN single point, 5 runs (8 atoms): from 5 s (250 k-points, light settings) to 29 s (250 k-points, spin-polarised, light settings) on 4 vCPUs, summing to 60 s.", "r²SCAN relaxation (8 atoms, 300 k-points, 5 steps): 29 s on 4 vCPUs (Intel Xeon Platinum 8259CL).", "r²SCAN single point with band energies (8 atoms, 350 k-points, bands at 194 k-points): 25 s on 4 vCPUs (Intel Xeon Platinum 8488C).", "Together these used 8.4 vCPU-minutes."]}}